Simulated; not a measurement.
{"formula": "TlRhF4", "space_group": "C2/c", "property": "relaxed structure and formation energy", "method": {"name": "r²SCAN", "program": "our DFT code", "known_error": "On oxides and halides in our tests, it missed measured formation enthalpies by 0.07 eV per atom and volumes by 1% on average. Its competing phases and elements may have used any of our builds. Put on one zero, their energies agreed within 0.13 meV per atom in nine of ten, but about one magnetic run in fifty ended in another state."}, "notes": ["A learned potential took the relaxation's first steps, and DFT finished it. No distortion of lower symmetry was looked for, except any that an order of spins or orbitals brings, so the crystal may be unstable against one.", "The values with spin–orbit coupling rest on a further run, with no atom moved. All the others leave it out. In our tests on six compounds, our DFT code and VASP differed by 0.01 eV per atom on average in the coupling's effect on the formation energy.", "The hull is built from a list of measured and predicted phases of these elements, in the same method. Most of those were relaxed by a learned potential and then loosely by DFT, which in a few left the potential's cell as it was.", "In our tests the cohesive energies of 22 transition metals missed by 0.4 eV per atom on average, and a compound carries its elements' errors in proportion.", "Without spin–orbit coupling, which lowers free atoms of Tl, Pb, Bi and Po, the cohesive energy is too high.", "A label such as F1 counts that element's sites, in the structure's order.", "The formation energy is relative to hcp Tl, fcc Rh and F₂ molecules.", "Our list of phases has no other structure of this formula, so none was compared.", "In our tests on compounds of Rh, Ir, Pd, Pt or Au with oxygen or a halogen, the gap in r²SCAN was typically 30 to 50% narrower than HSE06's, which may itself be too wide."], "structure": {"cell": {"a": 14.154, "b": 5.191, "c": 5.206, "beta": 111.45}, "sites": [["Tl", "4e", 0, 0.2325, 0.25], ["Rh", "4c", 0.25, 0.25, 0], ["F", "8f", 0.1062, 0.3468, 0.8919], ["F", "8f", 0.2095, 0.0772, 0.6339]], "relaxed_in": "r²SCAN", "before_relaxation": {"source": "a calculated one from the Open Quantum Materials Database", "space_group": "C2/c", "cell": {"a": 13.829, "b": 5.063, "c": 5.138, "beta": 111.14}, "sites": [["Tl", "4e", 0, 0.2147, 0.25], ["Rh", "4c", 0.25, 0.25, 0], ["F", "8f", 0.1028, 0.3533, 0.8998], ["F", "8f", 0.204, 0.0889, 0.6196]]}}, "values": {"formation_energy_eV_per_atom": -1.897, "energy_above_hull_meV_per_atom": 0, "cohesive_energy_eV_per_atom": 3.74, "band_gap_eV": 1.16, "gap_is_direct": false, "least_direct_gap_eV": 1.35, "density_g_per_cm3": 7.15, "volume_Å3_per_atom": 14.83, "magnetic_order": "none", "formation_energy_with_spin_orbit_eV_per_atom": -1.868, "band_gap_with_spin_orbit_eV": 1.14, "least_direct_gap_with_spin_orbit_eV": 1.31, "dimensions_of_bonding": 3, "is_polar": false, "nearest_neighbours_Å": {"Rh–F": 1.97, "Tl–F": 2.6}, "neighbours": {"Tl": "6 F (2 at 2.60, 2 at 2.85 and 2 at 3.02 Å) [2 more F at 3.18 Å]", "Rh": "6 F (2 at 1.97, 2 at 1.99 and 2 at 2.00 Å) [RhF₆ octahedron, angles 85 to 95°]", "F1": "1 Rh at 1.97 Å and 2 Tl at 2.60 and 2.85 Å", "F2": "2 Rh at 1.99 and 2.00 Å (134° apart) and 1 Tl at 3.02 Å"}, "shortest_distances_of_other_pairs_Å": {"Tl–Tl": 3.55, "Rh–Rh": 3.68}, "lowest_mixture_of_other_formulas": [{"formula": "Tl2RhF5", "space_group": "C2/c", "share_of_atoms": 0.667, "formation_energy_eV_per_atom": -1.919, "structure_is_by_analogy": true}, {"formula": "RhF3", "space_group": "R-3c", "share_of_atoms": 0.333, "formation_energy_eV_per_atom": -1.811, "structure_is_from": "the Materials Project"}], "energy_above_that_mixture_meV_per_atom": -15}, "notes_on_the_results": {"notes": ["Through its 6 F, Tl shares edges with 2 Tl, and corners with 8 Rh. Through its 6 F, Rh shares corners with 8 Tl and 4 Rh (Rh–F–Rh 134°).", "The relaxed crystal is itself among the listed phases, one from OQMD.", "No moments survive from a start with parallel spins.", "The band gap is indirect, from the zone-boundary point k = (0.5, 0.5, −0.5) to Γ. The least direct gap lies at a point near k = (0.64, 0, −0.09). Here k is in the reciprocal axes of the conventional cell."]}, "run_times": {"relaxation_and_ground_state": ["The learned potential PET-MAD, first guess at the structure, which DFT may not use (12 atoms): 9 s on 4 vCPUs (AMD EPYC).", "Our DFT code, r²SCAN single point, 2 runs (12 atoms): 9 s (32 k-points) and 19 s (60 k-points, spin-polarised) on 4 vCPUs (Intel Xeon).", "Our DFT code, r²SCAN relaxation (12 atoms, 60 k-points, 7 steps): 18 s on 4 vCPUs (Intel Xeon).", "Our DFT code, r²SCAN relaxation (12 atoms, 200 k-points, 2 steps): 12 s on 16 vCPUs (Intel Xeon).", "Our DFT code, r²SCAN single point with band energies, 2 runs (12 atoms, 60 k-points): 15 s (bands at 18 k-points) and 26 s (bands at 87 k-points) on 4 vCPUs (Intel Xeon).", "Our DFT code, r²SCAN+SOC single point with band energies (12 atoms, 32 k-points, bands at 12 k-points): 5 s on 16 vCPUs (Intel Xeon).", "Together these used 11 vCPU-minutes."]}}